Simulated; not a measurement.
{"series": "The size of Si on a site of Al in metals", "what_changes": "the host", "about": "These values are gathered from the members' own records, and the series may have further members that aren't given here. A pair of members is compared in the methods that have both. The methods disagree on it if two put it in opposite orders, each by more than any stated margin, and it's otherwise too close to tell if one is within that margin. Signs are counted likewise. A percentage is null where the mean size is within the margin. Agreement between methods doesn't show that they're right.", "quantities": [{"quantity": "the relaxation volume, in Å³", "methods_and_checks": ["Plane-wave PAW DFT, from supercells' stresses, with each method on its own lattice. On about 4×4×4 k-points the main method (PBEsol, or RPBE in Fe, Co and Ni) missed 63 measured volumes of solutes and vacancies in elemental metals by just over 25% of their mean size on average, with every clear sign right, which narrowly fails a mark that was set beforehand. It was worst in iron and for both vacancies that were checked, whose contractions came out about twice the measured ones. No compound was checked. The series' departures from straight lines depend on the k-mesh, and are unsure."], "members": [{"member": "B2 NiAl", "PBEsol": -2.0, "r²SCAN": -2.1, "RPBE": -2.2}, {"member": "B2 RuAl", "PBEsol": -2.3, "r²SCAN": -2.4, "RPBE": -2.5}, {"member": "L1₂ Al3Sc", "PBEsol": -3.7, "r²SCAN": -3.7, "RPBE": -3.4}, {"member": "θ-phase CuAl2", "PBEsol": -2.1, "r²SCAN": -1.7, "RPBE": -2.3}], "agreement": {"margin": 0.7, "all methods": {"on_each_member's_sign": {"agree": 4, "disagree": 0}, "on_each_pair's_order": {"agree": 3, "disagree": 0, "too_close_to_tell": 3}}, "r²SCAN against PBEsol": {"on_each_member's_sign": {"agree": 4, "disagree": 0}, "on_each_pair's_order": {"agree": 3, "disagree": 0, "too_close_to_tell": 3}, "mean_difference": 0.05, "mean_absolute_difference_as_percent_of_the_mean_size": 5.9, "mean_absolute_difference_in_changes_between_members_as_percent_of_their_mean_size": 30.2}, "RPBE against PBEsol": {"on_each_member's_sign": {"agree": 4, "disagree": 0}, "on_each_pair's_order": {"agree": 3, "disagree": 0, "too_close_to_tell": 3}, "mean_difference": -0.075, "mean_absolute_difference_as_percent_of_the_mean_size": 8.9, "mean_absolute_difference_in_changes_between_members_as_percent_of_their_mean_size": 28.3}}}]}